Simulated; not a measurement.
{"series": "2 H at the O vacancy of amorphous SiO₂ in a stack of amorphous SiO₂ on amorphous InGaZnO₄ (model 2), by its depth at interface 2, amorphous InGaZnO₄ over amorphous SiO₂", "what_changes": "its depth, and with it the local bonds and strain, which differ from site to site", "about": "These values are gathered from the members' own records, and the series may have further members that aren't given here. A pair of members is compared in the methods that have both. The methods disagree on it if two put it in opposite orders, each by more than any stated margin, and it's otherwise too close to tell if one is within that margin. Signs are counted likewise. A percentage is null where the mean size is within the margin. Agreement between methods doesn't show that they're right.", "quantities": [{"quantity": "the binding energy against the free atoms or radicals, in eV, with the Fermi level at mid-gap in amorphous InGaZnO₄", "methods_and_checks": ["Plane-wave PAW DFT, with waves that fade out about a cutoff of 510 eV and end at 561, the one k-point (¼, ¼, ¼) and 0.01 eV of Gaussian smearing. The meta-GGA r²SCAN and the screened hybrid HSE06 each relaxed all the atoms, at a fixed lattice. The learned potential PET-MAD proposed the forms. Each defect is in its lowest held charge, and a group such as OH is whole unless a note says otherwise. A layer's band edges are calculated apart, in the same functional on a k-mesh, and lined up by the potential at its inner atoms. They are the bulk material's, and lack a thin layer's confinement, though a monolayer's are those of the lone sheet. A crystal's have r²SCAN's shift from spin–orbit coupling, which nothing else has, and a glass's lie in the tails of its bands. Against 10 measured activation energies of H₂'s reaction with dangling bonds and of the H's loss, with zero-point terms, HSE06 was 0.35 eV off on average (16% of their size). That missed our marks, but beat predicting no change between like cases. The others' mean misses were: HISS 0.36 eV (17%), r²SCAN 0.39 eV (18%). At the Si and Ge of a channel, its barriers counted from H₂ in the gas were on average 0.33 eV too low (21%), and its energies to free an H atom 0.48 eV too high (18%). Some of the measured barriers count from H₂ dissolved in the oxide, which could move that first error by 0.1 eV (6%) either way. Those are all in Si, SiGe, SiC or SiO₂, and no other material's, passivant's or step's energy was checked. r²SCAN's anharmonic X–H stretches were on average 2.6% from 12 measured ones, some of them on free surfaces. That failed our check, as it did no better between like cases than predicting no change. Against 10 measured levels of dangling bonds at Si and SiC under SiO₂, HSE06 was 0.58 eV off on average (28% of the gap). That failed our check, as it did no better between like cases than predicting no change. On Si its +1/0 levels were on average 0.31 eV too low (28%), and its 0/−1 levels 0.13 eV too high (12%). On SiC those of a C adatom over a second-layer C, which may not be the measured centre, were 2.01 eV too high (62%). Against 46 measured levels of main-group defects in bulk crystals, placed in the middle of such stacks' channels, HSE06 gave a value for 43, and was 0.13 eV off on average (7% of the gap). That missed our marks, but beat predicting no change between like cases. Against 24 measured levels of transition metals placed likewise, HSE06 was 0.18 eV off on average (13% of the gap). That passed our check. Against 9 measured levels in insulators, which are less surely assigned, HSE06 gave a value for 7, and was 0.54 eV off on average (8% of the insulator's calculated gap), mostly too low. That missed our marks, but beat predicting no change between like cases. Against 36 measured valence offsets at insulators, HSE06 was 0.73 eV off on average (36% of their size), mostly too low. That missed our marks, but beat predicting no change between like cases. HSE06's isotropic hyperfine couplings were a median of 22% from 9 measured ones. That missed our marks, but beat predicting no change between like cases. For amorphous SiO₂ on amorphous InGaZnO₄ (model 2), the HSE06 barrier for holes from amorphous InGaZnO₄ into amorphous SiO₂, as a mean over its interfaces, is 0.48 eV (30%) under one laboratory's measurement."], "members": [{"member": "at a depth of -0.5 Å (O101, which was bonded to two In and one Si)", "note": "At mid-gap HSE06 has the charge +2 when bare, and +4 with the passivant. Bare: In HSE06's charge +2 the atoms that have moved or rebonded reach nearly or right across the cell, so that form may need its own periodic images. In HSE06's charge +4 the passivant has left the vacancy's neighbours, and bonds only to O68 and O124. That charge's energies and levels are those of the open vacancy with the passivant beside it. Bare: In HSE06's charge +2 every held start rebonded, so that the defect left the site at which it was made, or spread into the glass. A level to a charge that stayed includes that rearrangement, which needn't be undone when the carrier returns. With the passivant: In r²SCAN charge +4 lies 0.18 eV lower, by its relaxation alone, once the defect has moved to a site nearby, which isn't counted here. With the passivant: In r²SCAN charge +2 lies 0.45 eV lower, by its relaxation alone, once the defect has moved to a site nearby, which isn't counted here. With the passivant: In HSE06 these atoms have left their sites in the clean stack, by up to 2.3 Å: in charge +4, In22, In31, O196 and O198. The energies and levels of such a charge include that rearrangement. With the passivant: In HSE06's charge +4 the stack has rebonded well beyond the defect, and an atom over 5 Å away has moved by over 1 Å. Its energy and levels include that rearrangement. With the passivant: In HSE06 the far atoms' potential fits the model of charge +4 poorly, so its correction is less sure. ", "HSE06": 5.86, "HISS": 6.06}, {"member": "at a depth of 0.5 Å (O176, which was bonded to two Zn and one Si)", "note": "At mid-gap HSE06 has the charge +2 when bare, and +4 with the passivant. In HSE06's charge +4 the passivant has left the vacancy's neighbours, and bonds only to O206 and O189. That charge's energies and levels are those of the open vacancy with the passivant beside it. Bare: In HSE06 these atoms have left their sites in the clean stack, by up to 1.9 Å: in charge +2 and 0, Si142. The energies and levels of such a charge include that rearrangement. Bare: In charge 0 the atoms ended in different forms in HSE06 and r²SCAN, so part of their difference is one of structure. With the passivant: In HSE06 these atoms have left their sites in the clean stack, by up to 2.3 Å: in charge +4, Si142; in charge +2, Si142, O189 and O228. The energies and levels of such a charge include that rearrangement.", "HSE06": 7.34, "HISS": 7.5, "r²SCAN": 6.67}, {"member": "at a depth of 1.8 Å (O100, which was bonded to one In and one Si)", "note": "At mid-gap HSE06 has the charge +2 when bare, and +4 with the passivant. In HSE06's charge +4 the passivant has left the vacancy's neighbours, and bonds only to O101 and O74. That charge's energies and levels are those of the open vacancy with the passivant beside it. With the passivant: In charge 0 the atoms ended in different forms in HSE06 and r²SCAN, so part of their difference is one of structure.", "HSE06": 6.5, "HISS": 6.68, "r²SCAN": 5.8}, {"member": "at a depth of 5.7 Å (O132, which was bonded to two Si)", "note": "At mid-gap HSE06 has the charge +2 when bare, and +4 with the passivant. In HSE06's charge +4 the passivant has left the vacancy's neighbours, and bonds only to O100 and O213. That charge's energies and levels are those of the open vacancy with the passivant beside it. This site's other passivants may count from the higher form, so their energies needn't compare with these. Bare: In HSE06's charge +2 the stack has rebonded well beyond the defect, and an atom over 5 Å away has moved by over 1 Å. Its energy and levels include that rearrangement. With the passivant: In HSE06 these atoms have left their sites in the clean stack, by up to 1.6 Å: in charge +4, O100. The energies and levels of such a charge include that rearrangement. With the passivant: In HSE06's charge +4 the stack has rebonded well beyond the defect, and an atom over 5 Å away has moved by over 1 Å. Its energy and levels include that rearrangement. "}]}, {"quantity": "the energy that passivation takes up, in eV, with atoms exchanged with their elements and the Fermi level at mid-gap in amorphous InGaZnO₄"}, {"quantity": "the level +4/+2 with the passivant, in eV over the valence edge of amorphous InGaZnO₄", "methods_and_checks": ["Plane-wave PAW DFT, with waves that fade out about a cutoff of 510 eV and end at 561, the one k-point (¼, ¼, ¼) and 0.01 eV of Gaussian smearing. The meta-GGA r²SCAN and the screened hybrid HSE06 each relaxed all the atoms, at a fixed lattice. The learned potential PET-MAD proposed the forms. Each defect is in its lowest held charge, and a group such as OH is whole unless a note says otherwise. A layer's band edges are calculated apart, in the same functional on a k-mesh, and lined up by the potential at its inner atoms. They are the bulk material's, and lack a thin layer's confinement, though a monolayer's are those of the lone sheet. A crystal's have r²SCAN's shift from spin–orbit coupling, which nothing else has, and a glass's lie in the tails of its bands. Against 10 measured activation energies of H₂'s reaction with dangling bonds and of the H's loss, with zero-point terms, HSE06 was 0.35 eV off on average (16% of their size). That missed our marks, but beat predicting no change between like cases. The others' mean misses were: HISS 0.36 eV (17%), r²SCAN 0.39 eV (18%). At the Si and Ge of a channel, its barriers counted from H₂ in the gas were on average 0.33 eV too low (21%), and its energies to free an H atom 0.48 eV too high (18%). Some of the measured barriers count from H₂ dissolved in the oxide, which could move that first error by 0.1 eV (6%) either way. Those are all in Si, SiGe, SiC or SiO₂, and no other material's, passivant's or step's energy was checked. r²SCAN's anharmonic X–H stretches were on average 2.6% from 12 measured ones, some of them on free surfaces. That failed our check, as it did no better between like cases than predicting no change. Against 10 measured levels of dangling bonds at Si and SiC under SiO₂, HSE06 was 0.58 eV off on average (28% of the gap). That failed our check, as it did no better between like cases than predicting no change. On Si its +1/0 levels were on average 0.31 eV too low (28%), and its 0/−1 levels 0.13 eV too high (12%). On SiC those of a C adatom over a second-layer C, which may not be the measured centre, were 2.01 eV too high (62%). Against 46 measured levels of main-group defects in bulk crystals, placed in the middle of such stacks' channels, HSE06 gave a value for 43, and was 0.13 eV off on average (7% of the gap). That missed our marks, but beat predicting no change between like cases. Against 24 measured levels of transition metals placed likewise, HSE06 was 0.18 eV off on average (13% of the gap). That passed our check. Against 9 measured levels in insulators, which are less surely assigned, HSE06 gave a value for 7, and was 0.54 eV off on average (8% of the insulator's calculated gap), mostly too low. That missed our marks, but beat predicting no change between like cases. Against 36 measured valence offsets at insulators, HSE06 was 0.73 eV off on average (36% of their size), mostly too low. That missed our marks, but beat predicting no change between like cases. HSE06's isotropic hyperfine couplings were a median of 22% from 9 measured ones. That missed our marks, but beat predicting no change between like cases. For amorphous SiO₂ on amorphous InGaZnO₄ (model 2), the HSE06 barrier for holes from amorphous InGaZnO₄ into amorphous SiO₂, as a mean over its interfaces, is 0.48 eV (30%) under one laboratory's measurement."], "members": [{"member": "at a depth of -0.5 Å (O101, which was bonded to two In and one Si)", "note": "In HSE06's charge +4 the passivant has left the vacancy's neighbours, and bonds only to O68 and O124. That charge's energies and levels are those of the open vacancy with the passivant beside it. Bare: In HSE06's charge +2 every held start rebonded, so that the defect left the site at which it was made, or spread into the glass. A level to a charge that stayed includes that rearrangement, which needn't be undone when the carrier returns. With the passivant: In r²SCAN charge +4 lies 0.18 eV lower, by its relaxation alone, once the defect has moved to a site nearby, which isn't counted here. With the passivant: In r²SCAN charge +2 lies 0.45 eV lower, by its relaxation alone, once the defect has moved to a site nearby, which isn't counted here. With the passivant: In HSE06 these atoms have left their sites in the clean stack, by up to 2.3 Å: in charge +4, In22, In31, O196 and O198. The energies and levels of such a charge include that rearrangement. With the passivant: In HSE06's charge +4 the stack has rebonded well beyond the defect, and an atom over 5 Å away has moved by over 1 Å. Its energy and levels include that rearrangement. With the passivant: In HSE06 the far atoms' potential fits the model of charge +4 poorly, so its correction is less sure. ", "HSE06": 1.91, "HISS": 2.42, "TASK": 0.71, "r²SCAN": 0.94}, {"member": "at a depth of 0.5 Å (O176, which was bonded to two Zn and one Si)", "note": "In HSE06's charge +4 the passivant has left the vacancy's neighbours, and bonds only to O206 and O189. That charge's energies and levels are those of the open vacancy with the passivant beside it. Bare: In HSE06 these atoms have left their sites in the clean stack, by up to 1.9 Å: in charge +2 and 0, Si142. The energies and levels of such a charge include that rearrangement. Bare: In charge 0 the atoms ended in different forms in HSE06 and r²SCAN, so part of their difference is one of structure. With the passivant: In HSE06 these atoms have left their sites in the clean stack, by up to 2.3 Å: in charge +4, Si142; in charge +2, Si142, O189 and O228. The energies and levels of such a charge include that rearrangement.", "HSE06": 1.66, "HISS": 2.14, "TASK": 0.56, "r²SCAN": 0.76}, {"member": "at a depth of 1.8 Å (O100, which was bonded to one In and one Si)", "note": "In HSE06's charge +4 the passivant has left the vacancy's neighbours, and bonds only to O101 and O74. That charge's energies and levels are those of the open vacancy with the passivant beside it. With the passivant: In charge 0 the atoms ended in different forms in HSE06 and r²SCAN, so part of their difference is one of structure.", "HSE06": 1.96, "HISS": 2.49, "TASK": 0.95, "r²SCAN": 1.03}, {"member": "at a depth of 5.7 Å (O132, which was bonded to two Si)", "note": "In HSE06 these two charges are never the lowest together. In HSE06's charge +4 the passivant has left the vacancy's neighbours, and bonds only to O100 and O213. That charge's energies and levels are those of the open vacancy with the passivant beside it. This site's other passivants may count from the higher form, so their energies needn't compare with these. Bare: In HSE06's charge +2 the stack has rebonded well beyond the defect, and an atom over 5 Å away has moved by over 1 Å. Its energy and levels include that rearrangement. With the passivant: In HSE06 these atoms have left their sites in the clean stack, by up to 1.6 Å: in charge +4, O100. The energies and levels of such a charge include that rearrangement. With the passivant: In HSE06's charge +4 the stack has rebonded well beyond the defect, and an atom over 5 Å away has moved by over 1 Å. Its energy and levels include that rearrangement. "}]}, {"quantity": "the level +2/0 with the passivant, in eV over the valence edge of amorphous InGaZnO₄", "methods_and_checks": ["Plane-wave PAW DFT, with waves that fade out about a cutoff of 510 eV and end at 561, the one k-point (¼, ¼, ¼) and 0.01 eV of Gaussian smearing. The meta-GGA r²SCAN and the screened hybrid HSE06 each relaxed all the atoms, at a fixed lattice. The learned potential PET-MAD proposed the forms. Each defect is in its lowest held charge, and a group such as OH is whole unless a note says otherwise. A layer's band edges are calculated apart, in the same functional on a k-mesh, and lined up by the potential at its inner atoms. They are the bulk material's, and lack a thin layer's confinement, though a monolayer's are those of the lone sheet. A crystal's have r²SCAN's shift from spin–orbit coupling, which nothing else has, and a glass's lie in the tails of its bands. Against 10 measured activation energies of H₂'s reaction with dangling bonds and of the H's loss, with zero-point terms, HSE06 was 0.35 eV off on average (16% of their size). That missed our marks, but beat predicting no change between like cases. The others' mean misses were: HISS 0.36 eV (17%), r²SCAN 0.39 eV (18%). At the Si and Ge of a channel, its barriers counted from H₂ in the gas were on average 0.33 eV too low (21%), and its energies to free an H atom 0.48 eV too high (18%). Some of the measured barriers count from H₂ dissolved in the oxide, which could move that first error by 0.1 eV (6%) either way. Those are all in Si, SiGe, SiC or SiO₂, and no other material's, passivant's or step's energy was checked. r²SCAN's anharmonic X–H stretches were on average 2.6% from 12 measured ones, some of them on free surfaces. That failed our check, as it did no better between like cases than predicting no change. Against 10 measured levels of dangling bonds at Si and SiC under SiO₂, HSE06 was 0.58 eV off on average (28% of the gap). That failed our check, as it did no better between like cases than predicting no change. On Si its +1/0 levels were on average 0.31 eV too low (28%), and its 0/−1 levels 0.13 eV too high (12%). On SiC those of a C adatom over a second-layer C, which may not be the measured centre, were 2.01 eV too high (62%). Against 46 measured levels of main-group defects in bulk crystals, placed in the middle of such stacks' channels, HSE06 gave a value for 43, and was 0.13 eV off on average (7% of the gap). That missed our marks, but beat predicting no change between like cases. Against 24 measured levels of transition metals placed likewise, HSE06 was 0.18 eV off on average (13% of the gap). That passed our check. Against 9 measured levels in insulators, which are less surely assigned, HSE06 gave a value for 7, and was 0.54 eV off on average (8% of the insulator's calculated gap), mostly too low. That missed our marks, but beat predicting no change between like cases. Against 36 measured valence offsets at insulators, HSE06 was 0.73 eV off on average (36% of their size), mostly too low. That missed our marks, but beat predicting no change between like cases. HSE06's isotropic hyperfine couplings were a median of 22% from 9 measured ones. That missed our marks, but beat predicting no change between like cases. For amorphous SiO₂ on amorphous InGaZnO₄ (model 2), the HSE06 barrier for holes from amorphous InGaZnO₄ into amorphous SiO₂, as a mean over its interfaces, is 0.48 eV (30%) under one laboratory's measurement."], "members": [{"member": "at a depth of 1.8 Å (O100, which was bonded to one In and one Si)", "note": "In HSE06's charge +4 the passivant has left the vacancy's neighbours, and bonds only to O101 and O74. That charge's energies and levels are those of the open vacancy with the passivant beside it. With the passivant: In charge 0 the atoms ended in different forms in HSE06 and r²SCAN, so part of their difference is one of structure.", "HSE06": 3.0, "HISS": 3.53, "TASK": 2.12, "r²SCAN": 2.07}, {"member": "at a depth of 5.7 Å (O132, which was bonded to two Si)", "note": "In HSE06 these two charges are never the lowest together. In HSE06's charge +4 the passivant has left the vacancy's neighbours, and bonds only to O100 and O213. That charge's energies and levels are those of the open vacancy with the passivant beside it. This site's other passivants may count from the higher form, so their energies needn't compare with these. Bare: In HSE06's charge +2 the stack has rebonded well beyond the defect, and an atom over 5 Å away has moved by over 1 Å. Its energy and levels include that rearrangement. With the passivant: In HSE06 these atoms have left their sites in the clean stack, by up to 1.6 Å: in charge +4, O100. The energies and levels of such a charge include that rearrangement. With the passivant: In HSE06's charge +4 the stack has rebonded well beyond the defect, and an atom over 5 Å away has moved by over 1 Å. Its energy and levels include that rearrangement. ", "HSE06": 1.49, "HISS": 1.92, "TASK": 0.5, "r²SCAN": 0.54}], "agreement": {"margin": 0.05, "HISS against HSE06": {"on_each_member's_sign": {"agree": 2, "disagree": 0}, "on_each_pair's_order": {"agree": 1, "disagree": 0}, "mean_difference": 0.48, "mean_absolute_difference_as_percent_of_the_mean_size": 21.4, "mean_absolute_difference_in_changes_between_members_as_percent_of_their_mean_size": 6.6}, "TASK against HSE06": {"on_each_member's_sign": {"agree": 2, "disagree": 0}, "on_each_pair's_order": {"agree": 1, "disagree": 0}, "mean_difference": -0.935, "mean_absolute_difference_as_percent_of_the_mean_size": 41.6, "mean_absolute_difference_in_changes_between_members_as_percent_of_their_mean_size": 7.3}, "r²SCAN against HSE06": {"on_each_member's_sign": {"agree": 2, "disagree": 0}, "on_each_pair's_order": {"agree": 1, "disagree": 0}, "mean_difference": -0.94, "mean_absolute_difference_as_percent_of_the_mean_size": 41.9, "mean_absolute_difference_in_changes_between_members_as_percent_of_their_mean_size": 1.3}}}]}